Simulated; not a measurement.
{"formula": "Cs2NaFeCl6", "space_group": "Fm-3m", "property": "relaxed structure and ground state", "method": {"name": "PBE", "program": "VASP 6.6.1", "in_general": "The crystal is relaxed with density functional theory in VASP, a plane-wave PAW code, using PBE, a GGA functional, with spin. DFT starts from a learned potential's guess (PET-MAD or PET-OMat) where that lies near the starting structure, and from the starting structure too where the guess goes far. A few collinear magnetic orders are tried wherever a moment survives, and the relaxation keeps the starting symmetry unless such an order lowers it. All this is at 0 K, for perfectly ordered crystals, without zero-point energy, spin–orbit coupling, a Hubbard U or long-range dispersion forces. VASP gives the energies, forces and stresses, and our own optimiser moves the atoms and the cell, with the stress corrected for the finite cutoff."}, "structure": {"cell": {"a": 10.524}, "sites": [["Cs", "8c", 0.25, 0.25, 0.25], ["Na", "4a", 0, 0, 0], ["Fe", "4b", 0.5, 0.5, 0.5], ["Cl", "24e", 0.2701, 0, 0]], "relaxed_in": "PBE", "starting_structure": "a measured one from the Crystallography Open Database", "before_relaxation": {"space_group": "Fm-3m", "cell": {"a": 10.34}, "sites": [["Cs", "8c", 0.25, 0.25, 0.25], ["Na", "4a", 0, 0, 0], ["Fe", "4b", 0.5, 0.5, 0.5], ["Cl", "24e", 0.2696, 0, 0]]}}, "values": {"volume_Å3_per_atom": 29.14, "density_g_per_cm3": 3.18, "formation_energy_eV_per_atom": -1.532, "band_gap_eV": 0.86, "least_direct_gap_eV": 0.86, "magnetic_order": "antiferromagnetic", "net_spin_moment_μB_per_formula_unit": 0.0, "largest_atomic_spin_moment_μB": 3.87}, "measured": ["Measured at 300 K: a = 10.340 Å (Wei et al., Journal of Materials Chemistry C, 2017; COD 7236989). The relaxed volume is 5.4% larger. In the measured cell, the relaxed fractional coordinates put every atom within 0.01 Å of its measured place."], "notes_on_the_results": {"notes": ["Relaxed Cs₂NaFeCl₆: space group Fm-3m, 10 atoms in the primitive cell, 29.14 Å³ per atom, 3.18 g/cm³", "Neighbours: Cs has 12 Cl at 3.73 Å [CsCl₁₂ cuboctahedron]. Na has 6 Cl at 2.84 Å [NaCl₆ octahedron]. Fe has 6 Cl at 2.42 Å [FeCl₆ octahedron]. Cl has 1 Fe at 2.42 Å, 1 Na at 2.84 Å and 4 Cs at 3.73 Å.", "Formation energy: −1.532 eV per atom, from bcc Cs (space group Im-3m), bcc Na (space group Im-3m), ferromagnetic bcc Fe (space group Im-3m) and Cl₂ molecules.", "Magnetism: antiferromagnetic, with no net moment. Spins are opposed in 2/3 of the Fe–Fe pairs at 7.44 Å and in none at 10.52 Å. The spins form alternating (100) layers, 5.3 Å apart. The moments within atomic spheres, whose radii are about 0.4 of each atom's shortest bond and so grow with it, are Fe ±3.87, Cl ±0.12 μB.", "This is the lowest state found from four collinear starts. On the structure relaxed from parallel spins, rougher runs with fewer k-points give the states these energies in meV per Fe, by the share of Fe–Fe pairs that are opposed: this order (2/3 at 7.44 Å), −8.9; half at 7.44 Å, −7.1; parallel, 0; no moments, +1426. With the full k-points, and relaxed only where that promised a gain, this state lies 9.0 meV per Fe below parallel spins. This order promised next to none, so its structure is the one to which the parallel start relaxed. In the list, the state at +1426 is a metal.", "Band gap (PBE): 0.86 eV, direct. That is in the zone of the magnetic cell, which is twice as large as the crystal's primitive cell and folds its bands."]}, "run_times": {"this_calculation": ["VASP, PBE single point, 5 runs (10 atoms): from 20 s (16 k-points, spin-polarised, light settings) to 69 s (4×4×4 k-mesh, spin-polarised) on 16 vCPUs, summing to 3.3 min.", "VASP, PBE single point, 3 runs (20 atoms, 32 k-points, spin-polarised): from 98 s (light settings) to 3.4 min on 32 vCPUs, summing to 6.8 min.", "The learned potential PET-OMat, finite-difference Hessian to precondition DFT's relaxation (10 atoms): 13 s on 4 vCPUs (AMD EPYC).", "VASP, PBE relaxation (10 atoms, 4×4×4 k-mesh, spin-polarised, 3 steps): 2.4 min on 16 vCPUs (Intel Xeon).", "VASP, PBE single point with band energies (20 atoms, 32 k-points, bands at 94 k-points, spin-polarised): 9.8 min on 32 vCPUs (Intel Xeon).", "Together these used 10 vCPU-hours."]}}